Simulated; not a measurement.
{"formula": "PtO2", "space_group": "Pnnm", "property": "point defect", "of": {"defect": "Pt vacancy"}, "method": {"name": "HSE06 supercell at one k-point, with the atoms held where r²SCAN left them after a search in PBEsol, and corrected for its size", "program": "VASP 6.6.1, with our DFT code for the band gap and the permittivities, and pydefect 0.10.1 for the correction", "known_error": "This sort of defect wasn't checked systematically, but donors' levels deeper than 0.1 eV were 0.3 eV from measured ones on average, and anion vacancies' 0.5 eV."}, "notes": ["Charges from +2 to −4 were calculated, in a supercell of 78 atoms whose images lie 9.6 Å apart. There, at one mean-value k-point, away from Γ, VASP relaxed 55 defect structures with PBEsol, and then, with r²SCAN, the best at each charge that the defect held. A relaxation stops, often at its first step in the second functional, once it is predicted to gain under 4 meV more in the first or 8 meV in the second, and that gain is counted. One that runs out of steps may have up to 50 meV left. The size correction (after Kumagai and Oba) uses a static permittivity of 14.7 to 15.2 by axis.", "VASP then ran HSE06 on seven of the defect's structures and on the perfect cell, with the atoms held. Those are the states that were stable in r²SCAN or might become so, and the hybrid hasn't tested any other charge. The valence-band top is the perfect cell's highest level, moved by r²SCAN's step from its k-point to the true top, and the gap of 2.0 eV is HSE06's by our DFT code. These values leave out spin–orbit coupling, which hardly changes the ground state's gap.", "Each charge's spin was chosen at a k-point that splits degenerate levels, and in PBEsol unless another came close there, so a higher one may be the true one.", "The remaining notes are on the crystal's structure and ground state.", "The measured crystal that matches it was made under high pressure, and may be only metastable at normal pressure."], "caution": "Some of these results are doubtful; see the notes after them.", "structure": {"cell": {"a": 4.53, "b": 4.51, "c": 3.147}, "sites": [["Pt", "2a", 0, 0, 0], ["O", "4g", 0.2621, 0.3578, 0]], "relaxed_in": "r²SCAN", "starting_structure": "a measured one from the Crystallography Open Database"}, "values": {"host_band_gap_eV": 2.04, "stable_charges": null, "transition_levels": [{"charges": "+1/0", "above_valence_band_eV": null, "below_conduction_band_eV": null}, {"charges": "0/-1", "above_valence_band_eV": null, "below_conduction_band_eV": null}, {"charges": "-1/-2", "above_valence_band_eV": null, "below_conduction_band_eV": null}, {"charges": "-2/-3", "above_valence_band_eV": null, "below_conduction_band_eV": null}, {"charges": "-3/-4", "above_valence_band_eV": null, "below_conduction_band_eV": null}]}, "ground_state": {"method": "r²SCAN", "program": "our DFT code", "energy_above_hull_meV_per_atom": 0, "magnetic_order": "none"}, "notes_on_the_results": {"notes": ["A charge of +2 isn't counted, since its last carriers may belong to the host, and stay near the defect only in so small a cell. But it may be a real state of the defect.", "As the Fermi level rises through the gap, the defect's charge seems to go from +2 to +1, then 0, then −1, then −2, then −3, then −4. (+2/+1) isn't settled, and came out 0.68 eV above the valence-band top and 1.36 eV below the conduction-band bottom. (+1/0) isn't settled, and came out 0.73 eV above the valence-band top and 1.31 eV below the conduction-band bottom. (0/−1) isn't settled, and came out 1.04 eV above the valence-band top and 1.00 eV below the conduction-band bottom. (−1/−2) isn't settled, and came out 1.16 eV above the valence-band top and 0.88 eV below the conduction-band bottom. (−2/−3) isn't settled, and came out 1.59 eV above the valence-band top and 0.45 eV below the conduction-band bottom. (−3/−4) isn't settled, and came out 1.71 eV above the valence-band top and 0.33 eV below the conduction-band bottom.", "Counting from the valence-band top, the study from r²SCAN's energies, in the same gap, has (+1/0) at 0.99 eV; (0/−1) at 1.24 eV; (−1/−2) at 1.49 eV; (−2/−3) at 1.73 eV. Not all of that study's levels are settled.", "At a charge of −4, its 6 nearest O (at first 2.01 Å away) move by under 0.05 Å on average. At a charge of −3, with one unpaired electron and 72% of the atoms' spin on six O, its 6 nearest O (at first 2.01 Å away) move about 0.05 Å inwards. At a charge of −2, with two unpaired electrons and 64% of the atoms' spin on two O, its 6 nearest O (at first 2.01 Å away) move about 0.05 Å inwards. At a charge of −1, with three unpaired electrons and 63% of the atoms' spin on four O, its 6 nearest O (at first 2.01 Å away) move by under 0.05 Å on average. At a charge of 0, with four unpaired electrons and 63% of the atoms' spin on four O, its 6 nearest O (at first 2.01 Å away) move by under 0.05 Å on average.", "At a charge of +1, HSE06 leaves a force of 0.9 eV/Å, net of any in the perfect cell, on an atom, so that state might gain up to some tenths of an eV by relaxing.", "At a charge of −2 or above, the vacancy's holes can bond the anions around it in many ways. So further starting structures brought those anions together, or moved one towards the empty site. The most promising new structures, if any, were also relaxed in r²SCAN, and count where it finds them clearly lower. A still lower one isn't ruled out. At a charge of +2 and +1 the host's own atoms have taken moments in the hybrid, which the runs without spin lack. That can make it far too stable, so these levels and energies can't be trusted. This method has missed carriers that trap themselves on low-spin Co in its oxides, so it may miss one on Pt here, and a level near a band edge may in truth be deeper.", "The remaining notes are on the crystal's structure and ground state.", "In our tests on compounds of Rh, Ir, Pd, Pt or Au with oxygen or a halogen, so narrow a gap in r²SCAN was typically 45 to 65% narrower than HSE06's, which may itself be too wide."]}, "run_times": {"this_property": ["Our DFT code, r²SCAN single point (6 atoms, 175 k-points): 6 s on 4 vCPUs (AMD EPYC).", "Our DFT code, HSE06 single point with band energies (6 atoms, 250 k-points, bands at 10 k-points): 53 s on 16 vCPUs (AMD EPYC).", "Our DFT code, r²SCAN single point with band energies (6 atoms, 441 k-points, bands at 4 k-points): 6 s on 4 vCPUs (AMD EPYC).", "Our DFT code, r²SCAN DFPT Γ-point phonons, permittivity and Born charges with their ground state (6 atoms, 350 k-points, further k-points of its own for the field's response): 16 s on 16 vCPUs (AMD EPYC).", "pydefect, finite-size charge corrections, 53 runs: 1 to 3 s each on 4 vCPUs, summing to 1.9 min.", "Its runs, timed or not, include those on the perfect crystal, and the semilocal search for the defect's structures."]}}